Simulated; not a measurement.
{"what": "Modifying a surface, as before an etch: added Br, on a rearranged form of bare C54-TiSi₂(001)", "coverage": "8 Br atoms in the cell, which is 5.1 per nm², or 1 for each (1×1) cell of the unreconstructed face", "series": "The coverage changes, through 1, 6, 8, 12, 18 and 24 in the cell.", "method": "Plane-wave PAW DFT in our DFT code, with a smooth cutoff centred on 570 eV, a Γ-centred 3×3 mesh, a dipole correction, and Gaussian smearing of 0.2 eV, extrapolated to zero. Slabs and gases were relaxed in r²SCAN+rVV10. RPBE and rev-vdW-DF2 are single points on the r²SCAN+rVV10 structures and lattice, and of those only rev-vdW-DF2 has dispersion. The cell keeps the untreated lattice, so a modified layer can be strained. Energies have no zero-point, thermal or spin–orbit terms, and none is a barrier. Each slab's energy had a search for lower electronic states, spin-polarised ones included. Each gas is the lowest of a few shapes, in each functional's own lowest spin, which needn't be the measured ground state.", "starting_surface": "Ti₃₂Si₆₄, over 156.7 Å². The slab was cut from the bulk crystal, with 4 atomic layers. The lowest 2 are held at the bulk's places. This four-layer slab takes a slight (2×1) distortion, which is calculated and not a measured one. All that, and any count in its name, describes the surface as it was first made. A further search with nothing added, on learned potentials and then in DFT, found a rearranged form, which is the start here. Its energy against the first, in eV a cell, is -1.05 in r²SCAN+rVV10, -0.67 in RPBE and -0.69 in rev-vdW-DF2. Back bonds broken: 12 Si–Ti and 5 Si–Si. New ones: 1 Ti–Ti, 6 Si–Si and 7 Si–Ti. Atoms other than H, N, O, S and halogens that lie over 1.2 Å from the first places that they best match: 5 Si (up to 3.8 Å; 1 lifted, by up to 1.5) and 2 Ti (up to 3.9 Å). Its top, from which heights count, lies 1.5 Å above the first form's. A real surface needn't have this form.", "search": "Basin hopping with short anneals, on the learned potentials PET-MAD-XS and PET-MAD-S (1.6), which have no spin, tried 6,729 structures, with the added atoms on the surface, in its bonds and beneath it. From the lowest, 400 more were tried on another learned potential. The lowest from a search that began on the surface as it was first made was a start and a candidate too. The lowest structures at a neighbouring coverage (after a further search) and with other added elements were also tried here, first on a learned potential. The surface's own atoms could move, but none was added or lost. A structure didn't count if a molecule had come off, if two like added atoms had bonded, if one lay among the held atoms, or if it stood over 6 Å above the starting top. DFT calculated 22 of them and relaxed 8, with PET-MAD-S choosing the optimiser's steps. DFT ranked them without spin, apart from the few that had a search for lower states, and then tried 6 of the others again with spin. The lowest in this cell needn't be the real surface's form, nor one that it can reach.", "known_errors": "This surface's values haven't been checked against measurements. On elemental metals, r²SCAN+rVV10 overbound 14 measured adatoms by a mean 12% of their bonds (0.41 eV), and RPBE erred by 5%. Against nine measured enthalpies of reactions among main-group gases, the bare electronic energies were off by a mean 2% (0.16 eV) in r²SCAN+rVV10, 8% in RPBE, 5% in rev-vdW-DF2 and 2% in HSE06. Against four of tungsten's fluorides, which also lack spin–orbit coupling, r²SCAN+rVV10 overbound by a mean 7% (0.9 eV). Removal energies haven't been checked against measurements, and aren't etch rates. They can jump by several eV between coverages, with how well the hole heals. Of about 1,600 whose remaining atoms another calculation also reached, a fifth were over 10% lower with the rest in its lowest known form. RPBE's removal energies can be far below the others'. In one test each on Si, TiN and HfO₂, relaxing the slabs in RPBE at its own volume raised them by 1, 5 and 19% (up to 0.65 eV), which closed under a fifth of that difference. A second search, twice as hard and from another seed, ended over 0.05 eV a cell above or below the first in 3 of 78 plain overlayers, and in 33 of 76 rebuilt layers. Those 33 differed by a median 3% of the mean reaction energy (0.04 eV), and four by over 10%. On the same structures and one k-point, VASP differed from our DFT code by a mean 0.7% in both 173 reaction energies (0.01 eV) and 100 removal energies (0.03 eV). Lower structures can still have been missed. A rebuilt layer's shift of levels depends on the structure that its search ended in, which all the methods share. In 76 such layers a second search moved it by a mean 22% (0.24 eV) in r²SCAN+rVV10, and by up to 2 eV, with a change of sign. It moved 78 plain overlayers' shifts by a mean 4%, and seven of those by 0.05 to 0.5 eV.", "lowest_structure_in_r²SCAN+rVV10": "Back bonds broken in the cell: 15. Added atoms that lie beneath a neighbour: 0. Atoms other than H, N, O, S and halogens that lie over 1.2 Å from the starting places that they best match: 3 Si (up to 4.0 Å) and 2 Ti (up to 3.9 Å). New bonds among the surface's own atoms: 12 Si–Ti and 10 Si–Si. These changes count from the rearranged start. Of the back bonds of the surface as it was first made it breaks fewer (none), so some may only undo that rearrangement.", "reaction_energies_eV (negative is downhill)": [{"reaction": "1/2 Br₂(g) → Br(surface)", "mean_from_the_starting_surface": {"r²SCAN+rVV10": -2.49, "RPBE": -1.96, "rev-vdW-DF2": -2.39}, "methods_on_its_sign": "they agree", "mean_from_6_to_8_in_the_cell": {"r²SCAN+rVV10": -2.56, "RPBE": -2.1, "rev-vdW-DF2": -2.46}}, {"reaction": "Br(g) → Br(surface)", "mean_from_the_starting_surface": {"r²SCAN+rVV10": -3.66, "RPBE": -3.08, "rev-vdW-DF2": -3.63}, "methods_on_its_sign": "they agree"}, {"reaction": "HBr(g) → Br(surface) + 1/2 H₂(g)", "mean_from_the_starting_surface": {"r²SCAN+rVV10": -1.97, "RPBE": -1.49, "rev-vdW-DF2": -1.94}, "methods_on_its_sign": "they agree"}], "taking_off_an_atom": {"about": "The energy to take one atom of the surface into the gas, alone or with ligands from within 5 Å. PET-MAD-S ranked up to 12 unlike atoms that have enough within that reach, mostly with only their own and the nearest others, and DFT relaxed what the easiest of those left behind. That had no further search, so each value is an upper bound on its reaction's energy in this cell. A lone atom was taken from a modified site. Bonds and moves are net changes, since a like atom can drop into the hole. Only these products were tried.", "from_this_surface": [{"leaves_as": "TiBr(g)", "its_unpaired_electrons_in_r²SCAN+rVV10": 3, "energy_eV": {"r²SCAN+rVV10": 5.98, "RPBE": 5.26, "rev-vdW-DF2": 6.27}, "methods_on_the_sign": "they agree", "bonds_cut": {"Si–Ti": 8}, "its_ligands": "It had 1 of its 1 ligand already.", "atoms_tried": 1, "largest_move_of_the_rest_Å": 0.17}], "from_the_starting_surface": [{"leaves_as": "Ti(g)", "its_unpaired_electrons_in_r²SCAN+rVV10": 4, "energy_eV": {"r²SCAN+rVV10": 6.74, "RPBE": 6.46, "rev-vdW-DF2": 7.1}, "methods_on_the_sign": "they agree", "bonds_cut": {"Ti–Ti": 1, "Si–Ti": 6}, "atoms_tried": 8, "largest_move_of_the_rest_Å": 0.59}]}, "the_modified_layer": {"about": "All in r²SCAN+rVV10, as means over each group. For the surface's own atoms, two numbers are the values before and after the modification. Bonds are judged by distance. A back bond joins two of the starting surface's atoms, other than H and terminal groups, and counts as broken once it's 25% longer or another atom has gone into it. ICOHP (more negative for a stronger covalent bond, and not a bond energy) and the bond order ICOBI come from our DFT code's own, still provisional projection, and compare only between bonds of the same elements. Bader's charges are left out where their basins are in doubt. Löwdin's depend on the projection, and show only trends.", "added_atoms": [{"atoms": "8 Br, bonded to 1 Ti", "height_over_those_Å": 2.39, "Bader_charge_e": -0.52, "Löwdin_charge_e": -0.24, "Br–Ti": {"length_Å": 2.39, "ICOHP_eV": -4.18, "ICOBI": 0.89}}], "lowest_and_highest_added_atom_over_the_starting_top_Å": [0.97, 0.97], "mean_distance_to_the_nearest_like_added_atom_Å": {"Br": 4.74}, "the_surface's_atoms": [{"atoms": "8 Ti, bonded to 1 Br of the added atoms", "rise_Å": 0.15, "Bader_charge_e": [1.25, 1.4], "change_of_Löwdin_charge_e": 0.01, "back_bonds_an_atom": {"before": 6.8, "kept": 5.9, "broken": 0.9, "new": {"Si": 2.4}}, "kept_back_bonds": {"to": "Si, Ti", "length_Å": [2.634, 2.755], "ICOHP_eV": [-1.9, -1.47], "ICOBI": [0.407, 0.303]}}], "broken_back_bonds_in_the_cell": 15}, "levels_eV": {"work_function_before_and_after": {"r²SCAN+rVV10": [4.5, 5.67], "RPBE": [4.3, 5.42], "rev-vdW-DF2": [4.58, 5.66]}, "its_change": {"r²SCAN+rVV10": 1.17, "RPBE": 1.12, "rev-vdW-DF2": 1.07}}, "other_structures": {"others_that_r²SCAN+rVV10_relaxed_to_within_0.01_to_0.2_eV_a_cell": 0}, "structure": {"about": "Relaxed in r²SCAN+rVV10, in Cartesian Å, and without its 48 deepest atoms.", "cell": [[12.547, 0.0, 0.0], [-1.763, 12.492, 0.0], [0.0, 0.0, 26.0]], "added": ["Br 2.27 11.71 10.95", "Br 9.42 5.47 10.95", "Br 4.94 3.90 10.95", "Br 5.85 8.59 10.95", "Br 1.36 7.03 10.95", "Br 8.50 0.78 10.95", "Br 10.33 10.15 10.95", "Br 0.46 2.34 10.95"], "others": ["Ti 2.27 11.71 8.56", "Ti 4.94 3.90 8.56", "Ti 9.42 5.47 8.56", "Ti 5.85 8.59 8.56", "Ti 1.36 7.03 8.56", "Ti 8.52 0.78 8.56", "Ti 10.33 10.15 8.56", "Ti 0.45 2.34 8.56", "Si -0.38 4.82 8.34", "Si 3.10 9.24 8.34", "Si 11.16 7.68 8.34", "Si 11.26 0.13 8.34", "Si 7.69 3.25 8.34", "Si 10.25 2.99 8.34", "Si 0.53 9.50 8.34", "Si 4.11 6.38 8.34", "Si 6.68 6.12 8.34", "Si -0.48 12.36 8.34", "Si 5.02 11.06 8.34", "Si 7.58 10.80 8.34", "Si 8.59 7.94 8.34", "Si 2.19 4.55 8.34", "Si 5.77 1.43 8.34", "Si 3.20 1.69 8.34", "Ti 10.76 1.56 6.30", "Ti 3.60 7.81 6.30", "Ti 0.03 10.93 6.30", "Ti 7.18 4.68 6.30", "Ti 2.70 3.12 6.30", "Ti 8.09 9.37 6.30", "Ti -0.88 6.25 6.30", "Ti 4.51 12.49 6.30", "Si 0.00 3.63 6.27", "Si 5.39 2.62 6.27", "Si 2.72 10.43 6.27", "Si 10.79 8.86 6.27", "Si 3.58 0.50 6.27", "Si 8.06 2.07 6.27", "Si 5.39 9.87 6.27", "Si 7.21 11.99 6.27", "Si 4.48 5.19 6.27", "Si 9.88 4.18 6.27", "Si 0.91 1.06 6.27", "Si 1.82 5.74 6.27", "Si 8.97 6.75 6.27", "Si 0.91 8.31 6.27", "Si 6.30 7.30 6.27", "Si 9.88 11.44 6.27"]}, "run_times": ["r²SCAN+rVV10 relaxation of the starting surface in our DFT code, with other functionals' single points, 2 runs (96 atoms): 1,681 to 2,673 s each on 16 vCPUs (AMD EPYC, Intel Xeon).", "r²SCAN+rVV10 relaxations of a gas in our DFT code, with other functionals' single points, 6 runs (1 to 2 atoms): 29 to 1,545 s each on 8 vCPUs (AMD EPYC, AMD EPYC 9755).", "r²SCAN+rVV10 relaxations with the treatment undone, in our DFT code (96 atoms): 176 s on 32 vCPUs (AMD EPYC 9755).", "r²SCAN+rVV10 relaxations of the surfaces that products leave behind, in our DFT code, with other functionals' single points, 2 runs (95 to 102 atoms): 3,947 to 4,772 s each on 32 vCPUs (Intel Xeon).", "basin hopping on the learned potentials PET-MAD-XS and PET-MAD-S (1.6), 4 runs (104 atoms): 1,165 to 2,264 s each on 16 vCPUs (AMD EPYC, Intel Xeon).", "random changes to structures, with no calculation, 2 runs: 5 to 7 s each on 4 vCPUs (AMD EPYC, Intel Xeon).", "relaxations with a learned potential, and not DFT, 4 runs (104 atoms): 1 to 27 s each on one shared H100.", "r²SCAN+rVV10 relaxations of a coverage's candidates in our DFT code, with other functionals' single points, 2 runs (104 atoms): 6,788 to 6,974 s each on 32 vCPUs (Intel Xeon)."]}